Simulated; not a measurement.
{"formula": "Sc2Pd3Cu4", "space_group": "C2/m", "property": "orbital make-up of the electronic states", "method": {"name": "r²SCAN, with Löwdin's projections of the states", "program": "our DFT code", "known_error": "In our tests on 61 crystals, our DFT code and VASP agreed within 0.05 eV on a centre and 1 point on a share nine times in ten, but another choice of orbitals often changes a share by 10 to 60% of itself, and typically moves a centre by 0.1 eV, or by 0.3 for an early metal's d and 0.7 for a metal's p."}, "notes": ["Our DFT code projects the states on free atoms' orbitals, made orthogonal by Löwdin's method, and our own script averages over energy, so counts and shares are approximate.", "A shell's centre is the mean energy of the middle 80% of its filled states, over all its element's atoms, and its marks are the means around their 10% and 90% points. Its count includes its share of the bonds, so a formally empty shell has one too.", "Energies are from the Fermi level, and states are counted down to −12 eV, or −17 for Sc 3d. A shell may have gaps between its marks, so its centre is a mean and needn't be a level. Weight in a distant band can pull a mark far out, and the centre too.", "Densities of states are of both spins, and are converged to about 5%, except beside narrow peaks and in dips. Those at the Fermi level are averaged over about 0.1 eV, so beside a steep edge they take in its tail.", "The d shell of Sc is wide enough to take in part of the neighbours' states, so its weight in the filled states and at the Fermi level can be too high."], "caution": "Some of these results are doubtful; see the notes after them.", "structure": {"cell": {"a": 8.939, "b": 3.815, "c": 8.208, "beta": 111.35}, "sites": [["Sc", "4i", 0.3334, 0, 0.7734], ["Pd", "2a", 0, 0, 0], ["Pd", "4i", 0.3383, 0, 0.4398], ["Cu", "4i", 0.0059, 0, 0.6676], ["Cu", "4i", 0.3318, 0, 0.107]], "relaxed_in": "r²SCAN", "starting_structure": "a calculated one from the Alexandria database"}, "values": {"filled_shells": {"Sc 3d": {"electrons_per_atom": 1.9, "centre_eV": -2.69, "lower_mark_eV": -5.0, "upper_mark_eV": -0.3}, "Pd 4d": {"electrons_per_atom": 9.4, "centre_eV": -3.38, "lower_mark_eV": -4.8, "upper_mark_eV": -1.7}, "Cu 3d": {"electrons_per_atom": 9.7, "centre_eV": -2.86, "lower_mark_eV": -4.2, "upper_mark_eV": -1.9}}, "states_at_the_fermi_level_per_eV_per_atom": 0.48, "mean_states_per_eV_per_atom_in_ranges_from_the_fermi_level": {"−1.5 to 0 eV": 0.47, "−0.3 to 0 eV": 0.45, "0 to 0.3 eV": 0.42, "0 to 1.5 eV": 0.35}, "shares_at_the_fermi_level_percent": {"Sc 3d": 34, "Pd 4d": 12, "Cu 3d": 9, "the rest": 44}, "states_at_the_fermi_level_per_eV_per_atom_of_its_element": {"Sc 3d": 0.75, "Pd 4d": 0.18, "Cu 3d": 0.1}}, "ground_state": {"method": "r²SCAN", "program": "our DFT code", "energy_above_hull_meV_per_atom": 82, "magnetic_order": "none"}, "notes_on_the_results": {"notes": ["Within 1.5 eV of the Fermi level the density of states, per eV and atom and averaged over about 0.1 eV, is highest (0.72) at the lower end of that range. Within 1.5 eV of the Fermi level it is lowest (0.27) at +1.35 eV.", "The rest of the states lies in shells that aren't named, such as most elements' outer s, or in no orbital, as between the atoms. At the Fermi level it is so large that the named shells are a poor description. Most metals' empty p shells aren't projected on, so their neighbours' counts and shares take in part of that weight."]}, "run_times": {"this_property": ["Our DFT code, r²SCAN single point with density of states (9 atoms, 11×11×11 k-mesh, 20×20×20 k-mesh for the density of states): 2.0 min on 16 vCPUs (AMD EPYC)."]}}